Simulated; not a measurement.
{"formula": "MgInSn3", "space_group": "Ama2", "property": "optical response and colour of a metal", "method": {"name": "r²SCAN", "program": "dft", "known_error": "In our tests on 21 metals, its reflectance near 633 nm missed the measured one by 4 percentage points in the median, but by 19 to 28 in copper, TiN and AuAl₂, and in an earlier test by 38 in VN."}, "notes": ["The spectrum is that of independent particles, without local fields or spin–orbit coupling. The free electrons' damping isn't calculated, but taken as 0.1 eV. The transitions between bands are smeared by 0.1 eV, and their lifetimes, which would smooth peaks and dips, are left out.", "A reflectance is a flat surface's at normal incidence, and the colour is that of its mirror reflection in daylight. They and ε are means over polarisations. The film is free-standing and has that mean ε, and the sunlight is AM1.5G. The sphere is far smaller than the wavelength, and a value for a range is a mean over photon energy.", "The lowest plasmon is taken as the first energy at which ε₁ rises through zero with an ε₂ under 2, or under 5 if that zero is sharp. The strongest peak of energy loss can lie far higher. Over 8 eV ε₁ often grazes zero, so the plasmon can be many eV wide, and another zero could have counted. Its energy hasn't been tested against measurement.", "The remaining notes are on the crystal's structure and ground state.", "r²SCAN puts grey tin, the reference for Sn, about 0.1 eV per atom too far below white tin, the metal (against the real difference in Mehl et al., arXiv:2010.07168). So a metal's formation energy can be about 0.1 eV too high for each Sn atom, as our fit to measured intermetallics also finds, with a wide scatter. That changes its energy above the hull only where elemental Sn is a competing phase."], "structure": {"cell": {"a": 12.591, "b": 8.047, "c": 5.707}, "sites": [["Mg", "4a", 0, 0, 0], ["In", "4b", 0.25, 0.1248, 0.1717], ["Sn", "4b", 0.25, 0.485, 0.2071], ["Sn", "8c", 0.0639, 0.1505, 0.4914]], "relaxed_in": "r²SCAN", "starting_structure": "a calculated one from the Alexandria database"}, "values": {"unscreened_plasma_energy_of_free_electrons_eV": 3.08, "least_unscreened_plasma_energy_over_polarisations_eV": 2.05, "polarisation_of_plasmon_and_onset": "along c", "lowest_plasmon_eV": 12.56, "interband_onset_eV": null, "reflectance_percent": {"450 nm": 66, "550 nm": 66, "633 nm": 66, "650 nm": 66}, "permittivity_at_633_nm": {"ε1": -5.2, "ε2": 37}, "interband_ε2": {"0.5 eV": 42, "0.75 eV": 41, "1 eV": 40, "1.25 eV": 43, "1.5 eV": 43, "2 eV": 36, "3 eV": 16, "5 eV": 4.1}, "plasmonic_quality_−ε1/ε2_at_633_nm": 0.14, "colour_CIELAB": {"L*": 85, "a*": 0, "b*": 0, "C*": 0}, "sunlight_absorbed_by_an_opaque_piece_percent": 36, "daylight_through_a_10_nm_film_percent": 13, "width_of_hyperbolic_range_eV": 0.0, "absorption_of_a_small_sphere_in_water_um2_per_um3": {"400 to 700 nm": 9.7, "700 to 1350 nm": 2.8}, "mean_interband_ε2_from_800_to_2500_nm": 42}, "ground_state": {"method": "r²SCAN", "program": "dft", "energy_above_hull_meV_per_atom": 117, "magnetic_order": "none"}, "notes_on_the_results": {"notes": ["The free electrons' plasma energy is 3.08 eV (2.8 along a, 2.0 along b and 4.1 along c). The plasmon is given for light polarised along c, where the crystal conducts best. That polarisation's ε₁ first rises through zero at 0.67 eV, but with an ε₂ of 42 that is too damped to count as a plasmon. The lowest zero that is sharp, or has little loss, is the plasmon at 12.56 eV.", "For light polarised along c, the ε₂ of the transitions between bands is already over 1 at 0.3 eV, the lowest energy that is looked at, so no onset is given. A clear window, in which it stays under 1 just above the plasmon, is looked for only where the plasmon lies under 5 eV.", "At 633 nm, by axis, ε is −13 + 34i along a, 7.1 + 36i along b and −10 + 41i along c. Depending on the polarisation, it reflects 69% along a, 60% along b and 69% along c, a contrast of 9 points.", "The absorption of a small sphere of it in water has no strong, clear peak between 0.5 and 5 eV, but rises to 84 μm² per μm³ by 5 eV. The sphere's plasmon needs ε₁ near −3.5 and a small ε₂.", "From 1.46 eV to 2.16 eV, ε₁ is negative for one polarisation and positive for another, and that is the widest of several such stretches. But to count as hyperbolic it has to be larger in size than ε₂ in both, and no such range is 0.05 eV wide. Within that stretch it comes nearest at 1.84 eV, where ε is −11 + 38i along a, 11 + 37i along b and −6.3 + 44i along c."]}, "run_times": {"this_property": ["r²SCAN single point with independent-particle optics (10 atoms, 252 k-points, 145 bands, k·p interpolation between the k-points): 4.8 min on 4 vCPUs (Intel Xeon)."]}}